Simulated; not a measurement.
{"series": "Guests making the same hops into vacancies of amorphous Hf₄₁Si₁₁N₄₈, in which only the guest changes", "guest": "Y", "host": "amorphous Hf₄₁Si₁₁N₄₈", "what": "One Y atom on a site of Hf, hopping into a vacancy of that site's element beside it. A real glass needn't diffuse by vacancies, which can close up, above all when it's warm.", "method": "Plane-wave PAW DFT in our DFT code, in neutral cells at the host's own lattice, with a Gaussian smearing of 0.1 eV and no vibrational terms. r²SCAN relaxed the atoms to about 0.025 eV/Å, and ran climbing-image elastic bands to 0.06, at the one k-point (¼, ¼, ¼) and without the program's default test that a top has only one unstable direction. Its energies are single points with a search for lower electronic states, on a shifted 2×2×2 mesh, with a smooth cutoff centred on 510 eV, and are extrapolated to no smearing. PBEsol and RPBE have the same structures, scaled to the host's volume in that functional, with no relaxation or search of their own, so a very low barrier can come out negative. They start from r²SCAN's state, or for a foreign guest from V to Ni afresh, with a moment on it.", "search": "The learned potential PET-MAD-S 1.6 tried 24 random vacancies, each with up to three of its nearest like atoms. 21 stayed open at both ends of a hop with a barrier, and each took its easiest such hop. r²SCAN ran 12 of them for the host's own atom, and these are among those that it confirmed. So they aren't a fair sample of all its sites, and probably favour that atom over a guest. A guest starts from that atom's band. The potential also relaxed three bowed paths for it, and r²SCAN ran the lowest that went another way, if that was about as low. Other neighbours' hops, and the vacancy's way back round the guest, weren't tried.", "definitions": "The substitution energy is that of exchanging a host atom for the guest, with both elements as reservoirs. It and the binding count from any lower state to which the host relaxed once its atom was put back (host_settled_by_eV). A vacancy's formation energy is against its own element too. The binding is positive where the guest makes the vacancy cheaper to form. The barrier is the path's top over its start. The activation over the host's own atom is the guest's barrier, less that atom's on the same hop and less the binding. An element's reference is its crystal, relaxed in each functional: hexagonal close-packed Y (μB an atom: 0.7 in r²SCAN, though the real metal is no magnet); hexagonal close-packed Hf. A rate is (kT/h) exp(−barrier/kT), with that prefactor assumed, for a guest that is already at the start. It ignores the hop back, and so is no rate of diffusion. Neighbours lie within 0.45 Å of the sum of the two covalent radii. Charges and volumes are Bader's, and are null where the program warned of unstable basins at or beside the guest, and for Be, whose charges proved erratic. Moments are Hirshfeld's, and in a host that is otherwise no magnet a small one on the cell alone may be an artefact. atoms_near lists those within 3.6 Å of the guest, by their x, y and z from it in Å. band is at the one k-point, and gives each image's distance of the guest from its start in Å, and its energy in eV. Of the other bands, an unfinished one was usually stopped as too high, so its top is no saddle, and one to no well ends under 0.05 eV below its top. band's_warnings are the program's own codes. estimated_change_at_a_relaxed_volume_eV comes from the pressures and the bulk modulus, and isn't included in any value.", "lab_check": "This sort of host hasn't been checked. In metallic glasses, changes between guests in the main method's mean activation over the host's own atom missed those in measured activation energies of diffusion by 105% of their size.", "known_errors": "Sites differ, and one guest's barriers in one host scatter by a median 60% of their mean. A missed path leaves a barrier too high. Twice as many bowed paths from another seed moved 48 barriers by a mean of 0.000 eV (0.0% of their mean size). Going from the one k-point to the mesh moved 1309 barriers of voids and vacancies by a mean of 0.05 eV (5% of their mean size), and a 3×3×3 mesh then moved 16 voids' barriers by a mean of 0.02 eV (1% of their mean size). VASP's r²SCAN, on the same structures, differed from 23 barriers by a mean of 0.005 eV (0.5% of their mean size). The test of a top's order left 13 voids' barriers unchanged, 12 of them in metallic glasses. Three more, in trial cells of nitrides, gave no comparison, as the repeat found a lower start. No larger cell was tried.", "the_host": {"cells": "3 periodic cells with no surface, chosen from four or five for a low energy and no strong Bragg peak, though so small a cell can be partly ordered or demixed. Learned potentials quenched them from the melt (NEP89, under 1 GPa, at about 600 K/ps; PET-MAD-S 1.6 at about 300 K/ps), with springs to keep hot anions from pairing. The learned PET-MAD-S 1.6 annealed each briefly and kept whichever of 430 or more local disturbances, swaps of unlike atoms among them, lowered it, and r²SCAN relaxed it to about zero stress. Such a glass can still settle further, and a deposited film can be more porous, less pure or crystalline.", "atoms_in_a_cell": {"Hf": 46, "N": 54, "Si": 12}, "in_r²SCAN_without_spin": {"density_g_cm3": 9.89, "one_cell's_rough_bulk_modulus_GPa": 170, "states_at_the_Fermi_level_per_eV_and_atom": 0.15, "mean_Bader_charges_e": {"Hf": 2.19, "N": -1.85, "Si": -0.09}}}, "over_the_hops": {"on_Hf_sites": {"substitution_energy_eV": {"count": 4, "mean": {"r²SCAN": -0.19, "PBEsol": -0.12, "RPBE": -0.2}, "r²SCAN's_range": [-0.62, 0.0], "r²SCAN's_standard_error": 0.15, "methods'_agreement_beyond_0.05_eV": {"on_each_member's_sign": {"agree": 1, "disagree": 0, "too_close_to_tell": 3}, "on_each_pair's_order": {"agree": 3, "disagree": 2, "too_close_to_tell": 1}}}, "binding_to_the_vacancy_eV": {"count": 4, "mean": {"r²SCAN": 0.25, "PBEsol": 0.22, "RPBE": 0.2}, "r²SCAN's_range": [-0.55, 0.81], "r²SCAN's_standard_error": 0.3, "methods'_agreement_beyond_0.05_eV": {"on_each_member's_sign": {"agree": 4, "disagree": 0}, "on_each_pair's_order": {"agree": 6, "disagree": 0}}}, "barrier_eV": {"count": 4, "mean": {"r²SCAN": 1.33, "PBEsol": 1.33, "RPBE": 1.23}, "r²SCAN's_range": [0.62, 1.94], "r²SCAN's_standard_error": 0.29, "methods'_agreement_beyond_0.05_eV": {"on_each_member's_sign": {"agree": 4, "disagree": 0}, "on_each_pair's_order": {"agree": 6, "disagree": 0}}}, "activation_over_the_host's_own_atom_eV": {"count": 4, "mean": {"r²SCAN": -0.73, "PBEsol": -0.66, "RPBE": -0.62}, "r²SCAN's_range": [-1.29, -0.35], "r²SCAN's_standard_error": 0.23, "methods'_agreement_beyond_0.05_eV": {"on_each_member's_sign": {"agree": 4, "disagree": 0}, "on_each_pair's_order": {"agree": 5, "disagree": 0, "too_close_to_tell": 1}}}}}, "hops": [{"hop": 1, "cell": 1, "between_sites_of": "Hf", "barrier_eV": {"r²SCAN": 1.09, "PBEsol": 1.07, "RPBE": 0.99}, "end_over_start_eV": {"r²SCAN": 0.69, "PBEsol": 0.5, "RPBE": 0.63}, "substitution_energy_eV": {"r²SCAN": -0.13, "PBEsol": -0.01, "RPBE": -0.15}, "binding_to_the_vacancy_eV": {"r²SCAN": 0.81, "PBEsol": 0.76, "RPBE": 0.67}, "activation_over_the_host's_own_atom_eV": {"r²SCAN": -0.91, "PBEsol": -0.88, "RPBE": -0.83}, "barrier_of_the_host's_own_atom_eV": {"r²SCAN": 1.19, "PBEsol": 1.19, "RPBE": 1.15}, "vacancy's_formation_energy_with_no_guest_eV": {"r²SCAN": 2.81, "PBEsol": 3.36, "RPBE": 2.31}, "log10_of_the_hop's_rate_per_s": {"100 °C": {"r²SCAN": -1.8, "PBEsol": -1.5, "RPBE": -0.5, "spread": 1.3}, "400 °C": {"r²SCAN": 5.0, "PBEsol": 5.2, "RPBE": 5.7, "spread": 0.7}}, "in_r²SCAN": {"with_no_vacancy": {"distance_from_the_site_Å": 0.1, "neighbours": {"Hf": {"count": 9, "shortest_Å": 3.02, "mean_Å": 3.45}, "N": {"count": 5, "shortest_Å": 2.34, "mean_Å": 2.41}, "Si": {"count": 3, "shortest_Å": 2.7, "mean_Å": 2.91}}, "charge_e": 1.83, "volume_Å³": 12.7, "moment_μB": 0.0}, "at_the_start": {"neighbours": {"Hf": {"count": 11, "shortest_Å": 3.34, "mean_Å": 3.73}, "N": {"count": 6, "shortest_Å": 2.27, "mean_Å": 2.49}, "Si": {"count": 3, "shortest_Å": 2.92, "mean_Å": 2.99}}, "charge_e": 2.06, "volume_Å³": 13.3, "moment_μB": 0.0, "atoms_near": "N 0.93 -1.85 -0.92; N -0.89 0.82 -2.07; N 0.26 2.39 -0.17; N 0.58 -0.91 2.20; N -1.49 1.35 1.75; N 2.74 -0.01 0.19; Si -1.05 2.37 -1.35; Si -2.67 -1.30 -0.07; Si 0.25 -3.07 0.15; Hf 2.47 0.19 2.24; Hf -0.54 0.40 3.33; Hf -0.18 3.04 1.75"}, "at_the_top": {"neighbours": {"Hf": {"count": 8, "shortest_Å": 3.29, "mean_Å": 3.57}, "N": {"count": 5, "shortest_Å": 2.17, "mean_Å": 2.39}, "Si": {"count": 2, "shortest_Å": 2.91, "mean_Å": 3.18}}, "charge_e": 2.1, "volume_Å³": 13.9, "moment_μB": 0.0, "atoms_near": "N 0.17 -2.16 -0.11; N -1.75 0.65 -1.29; N 2.06 -0.29 0.99; N -0.57 2.19 0.69; N 0.84 1.95 -1.84; Si -1.91 2.15 -0.47; N -0.21 -1.16 3.01; N 1.95 -0.64 -2.50; Hf 1.09 3.10 -0.16; Hf -0.72 0.84 -3.12; Hf 2.25 -2.36 0.68; Si -0.57 -3.25 1.03; Hf 1.63 -0.07 3.07; Hf -0.75 -2.93 -1.79; N -1.07 -1.30 -3.13"}, "moving_most_across_the_top": "the guest", "at_the_end": {"neighbours": {"Hf": {"count": 9, "shortest_Å": 3.16, "mean_Å": 3.53}, "N": {"count": 6, "shortest_Å": 2.22, "mean_Å": 2.37}, "Si": {"count": 1, "shortest_Å": 3.05, "mean_Å": 3.05}}, "charge_e": 2.08, "volume_Å³": 12.9, "moment_μB": 0.0}, "jump_Å": 2.04, "neighbours_left_behind": 9, "other_atoms_that_moved_over_1_Å": [], "band": [[0.0, 0.0], [0.3, 0.13], [0.7, 0.72], [1.2, 1.1], [1.8, 0.85], [2.0, 0.75], [2.0, 0.77], [2.0, 0.7]], "moved_with_spin": false, "rise_in_the_cell's_pressure_from_start_to_top_GPa": 0.48, "estimated_change_at_a_relaxed_volume_eV": {"barrier": -0.02}}}, {"hop": 2, "cell": 1, "between_sites_of": "Hf", "barrier_eV": {"r²SCAN": 0.62, "PBEsol": 0.68, "RPBE": 0.62}, "end_over_start_eV": {"r²SCAN": 0.21, "PBEsol": 0.26, "RPBE": 0.13}, "substitution_energy_eV": {"r²SCAN": -0.02, "PBEsol": -0.06, "RPBE": -0.01}, "binding_to_the_vacancy_eV": {"r²SCAN": 0.56, "PBEsol": 0.42, "RPBE": 0.48}, "activation_over_the_host's_own_atom_eV": {"r²SCAN": -1.29, "PBEsol": -1.1, "RPBE": -1.22}, "barrier_of_the_host's_own_atom_eV": {"r²SCAN": 1.35, "PBEsol": 1.35, "RPBE": 1.36}, "vacancy's_formation_energy_with_no_guest_eV": {"r²SCAN": 2.23, "PBEsol": 2.63, "RPBE": 1.91}, "log10_of_the_hop's_rate_per_s": {"100 °C": {"r²SCAN": 4.5, "PBEsol": 3.8, "RPBE": 4.5, "spread": 0.7}, "400 °C": {"r²SCAN": 8.5, "PBEsol": 8.1, "RPBE": 8.5, "spread": 0.4}}, "in_r²SCAN": {"with_no_vacancy": {"distance_from_the_site_Å": 0.1, "neighbours": {"Hf": {"count": 9, "shortest_Å": 3.22, "mean_Å": 3.3}, "N": {"count": 4, "shortest_Å": 2.29, "mean_Å": 2.41}, "Si": {"count": 2, "shortest_Å": 2.86, "mean_Å": 2.92}}, "charge_e": 1.74, "volume_Å³": 14.3, "moment_μB": 0.0}, "at_the_start": {"neighbours": {"Hf": {"count": 8, "shortest_Å": 3.18, "mean_Å": 3.31}, "N": {"count": 4, "shortest_Å": 2.37, "mean_Å": 2.45}, "Si": {"count": 2, "shortest_Å": 2.87, "mean_Å": 2.94}}, "charge_e": 1.78, "volume_Å³": 14.9, "moment_μB": 0.0, "atoms_near": "N -1.42 1.03 -1.59; N -2.20 -1.01 0.15; N 2.39 -0.12 0.52; N 1.11 2.02 -1.12; Si 1.13 -1.47 -2.19; Si -1.33 2.17 1.64; Hf 2.16 2.13 0.97; Hf 2.41 -2.19 0.02; Hf -2.09 -0.91 2.37; Hf -3.13 1.07 0.09; Hf -0.06 0.70 -3.24; Hf -2.47 -1.17 -1.88; N -0.22 -1.12 3.12; Hf -0.87 3.07 -1.00; Hf 2.81 0.73 -1.84"}, "at_the_top": {"neighbours": {"Hf": {"count": 7, "shortest_Å": 3.12, "mean_Å": 3.49}, "N": {"count": 3, "shortest_Å": 2.21, "mean_Å": 2.33}, "Si": {"count": 2, "shortest_Å": 3.03, "mean_Å": 3.05}}, "charge_e": 1.87, "volume_Å³": 16.0, "moment_μB": 0.0, "atoms_near": "N -1.11 -0.75 1.76; N 1.93 0.31 -1.16; N 1.10 -2.19 0.47; Si 0.83 1.83 2.27; Si -1.67 2.56 0.23; Hf 1.84 -1.78 -1.78; Hf -2.99 -0.35 0.97; Hf 1.54 2.73 -0.62; N -3.04 -0.35 -1.20; Hf -0.01 -2.32 2.48"}, "moving_most_across_the_top": "the guest", "at_the_end": {"neighbours": {"Hf": {"count": 8, "shortest_Å": 3.19, "mean_Å": 3.42}, "N": {"count": 4, "shortest_Å": 2.25, "mean_Å": 2.32}, "Si": {"count": 2, "shortest_Å": 2.71, "mean_Å": 3.08}}, "charge_e": 1.84, "volume_Å³": 14.1, "moment_μB": 0.0}, "jump_Å": 2.81, "neighbours_left_behind": 10, "other_atoms_that_moved_over_1_Å": [], "band": [[0.0, 0.0], [0.0, 0.02], [0.1, 0.13], [0.2, 0.2], [0.8, 0.45], [1.1, 0.45], [1.4, 0.55], [1.7, 0.63], [2.1, 0.58], [2.5, 0.43], [2.8, 0.23]], "moved_with_spin": false, "rise_in_the_cell's_pressure_from_start_to_top_GPa": 0.23, "estimated_change_at_a_relaxed_volume_eV": {"barrier": 0.0}}}, {"hop": 3, "cell": 2, "between_sites_of": "Hf", "barrier_eV": {"r²SCAN": 1.94, "PBEsol": 1.88, "RPBE": 1.81}, "end_over_start_eV": {"r²SCAN": -0.37, "PBEsol": -0.53, "RPBE": -0.26}, "substitution_energy_eV": {"r²SCAN": -0.62, "PBEsol": -0.46, "RPBE": -0.58}, "binding_to_the_vacancy_eV": {"r²SCAN": -0.55, "PBEsol": -0.47, "RPBE": -0.52}, "activation_over_the_host's_own_atom_eV": {"r²SCAN": -0.35, "PBEsol": -0.38, "RPBE": -0.21}, "barrier_of_the_host's_own_atom_eV": {"r²SCAN": 2.84, "PBEsol": 2.73, "RPBE": 2.54}, "log10_of_the_hop's_rate_per_s": {"100 °C": {"r²SCAN": -13.3, "PBEsol": -12.5, "RPBE": -11.5, "spread": 1.8}, "400 °C": {"r²SCAN": -1.4, "PBEsol": -0.9, "RPBE": -0.4, "spread": 1.0}}, "in_r²SCAN": {"with_no_vacancy": {"distance_from_the_site_Å": 0.2, "neighbours": {"Hf": {"count": 9, "shortest_Å": 3.3, "mean_Å": 3.5}, "N": {"count": 5, "shortest_Å": 2.19, "mean_Å": 2.51}, "Si": {"count": 2, "shortest_Å": 2.95, "mean_Å": 2.97}}, "charge_e": 1.91, "volume_Å³": 13.9, "moment_μB": 0.0}, "at_the_start": {"neighbours": {"Hf": {"count": 8, "shortest_Å": 3.3, "mean_Å": 3.58}, "N": {"count": 5, "shortest_Å": 2.21, "mean_Å": 2.52}, "Si": {"count": 2, "shortest_Å": 2.94, "mean_Å": 3.03}}, "charge_e": 1.98, "volume_Å³": 14.5, "moment_μB": 0.0, "cell's_moment_μB": 0.5, "atoms_near": "N -2.09 0.34 0.64; N 0.70 -2.03 0.62; N 0.36 1.63 -1.67; N 2.24 -0.66 -1.44; Si 1.45 1.89 1.73; N -1.73 -2.19 -1.15; Si 0.34 0.15 3.10; Hf 1.28 0.46 -3.01; Hf -3.02 -1.43 0.26; Hf 1.35 3.06 -0.75; Hf 2.69 -2.14 0.14; Hf -2.26 0.57 2.56"}, "at_the_top": {"neighbours": {"Hf": {"count": 5, "shortest_Å": 3.05, "mean_Å": 3.52}, "N": {"count": 2, "shortest_Å": 2.12, "mean_Å": 2.2}, "Si": {"count": 2, "shortest_Å": 2.82, "mean_Å": 3.02}}, "charge_e": 1.96, "volume_Å³": 17.2, "moment_μB": 0.0, "cell's_moment_μB": 0.8, "atoms_near": "N -1.80 -0.85 0.73; N 1.10 0.70 -1.87; Si 2.11 0.79 1.70; Hf 2.15 2.01 -0.80; N 0.56 3.10 -0.08; Si 0.90 -1.04 2.91; Hf -1.76 -0.73 2.69; N 1.08 -3.27 0.59"}, "moving_most_across_the_top": "the guest", "at_the_end": {"neighbours": {"Hf": {"count": 8, "shortest_Å": 3.16, "mean_Å": 3.55}, "N": {"count": 5, "shortest_Å": 2.17, "mean_Å": 2.36}, "Si": {"count": 2, "shortest_Å": 3.15, "mean_Å": 3.25}}, "charge_e": 2.03, "volume_Å³": 13.8, "moment_μB": 0.0}, "jump_Å": 2.8, "neighbours_left_behind": 9, "other_atoms_that_moved_over_1_Å": [], "band": [[0.0, 0.0], [0.2, 0.15], [0.8, 1.25], [1.4, 1.95], [1.9, 1.4], [2.4, 0.45], [2.7, -0.16], [2.8, -0.36], [2.8, -0.44]], "moved_with_spin": false, "rise_in_the_cell's_pressure_from_start_to_top_GPa": 0.4, "estimated_change_at_a_relaxed_volume_eV": {"barrier": -0.05}}}, {"hop": 4, "cell": 3, "between_sites_of": "Hf", "barrier_eV": {"r²SCAN": 1.66, "PBEsol": 1.7, "RPBE": 1.48}, "end_over_start_eV": {"r²SCAN": 1.11, "PBEsol": 1.23, "RPBE": 0.91}, "substitution_energy_eV": {"r²SCAN": 0.0, "PBEsol": 0.04, "RPBE": -0.06}, "binding_to_the_vacancy_eV": {"r²SCAN": 0.19, "PBEsol": 0.16, "RPBE": 0.16}, "activation_over_the_host's_own_atom_eV": {"r²SCAN": -0.37, "PBEsol": -0.28, "RPBE": -0.23}, "barrier_of_the_host's_own_atom_eV": {"r²SCAN": 1.84, "PBEsol": 1.82, "RPBE": 1.55}, "vacancy's_formation_energy_with_no_guest_eV": {"r²SCAN": 2.15, "PBEsol": 2.54, "RPBE": 1.77}, "log10_of_the_hop's_rate_per_s": {"100 °C": {"r²SCAN": -9.5, "PBEsol": -10.1, "RPBE": -7.1, "spread": 3.0}, "400 °C": {"r²SCAN": 0.8, "PBEsol": 0.4, "RPBE": 2.1, "spread": 1.7}}, "in_r²SCAN": {"with_no_vacancy": {"distance_from_the_site_Å": 0.1, "neighbours": {"Hf": {"count": 10, "shortest_Å": 3.12, "mean_Å": 3.3}, "N": {"count": 7, "shortest_Å": 2.19, "mean_Å": 2.43}}, "charge_e": 1.95, "volume_Å³": 12.2, "moment_μB": 0.0}, "at_the_start": {"neighbours": {"Hf": {"count": 10, "shortest_Å": 3.06, "mean_Å": 3.42}, "N": {"count": 7, "shortest_Å": 2.24, "mean_Å": 2.43}}, "charge_e": 2.02, "volume_Å³": 12.5, "moment_μB": 0.0, "atoms_near": "N 1.17 -1.67 -0.92; N 0.54 0.94 -2.07; N -2.12 0.89 -0.50; N 2.08 -0.03 1.26; N -0.45 -1.19 2.13; N 0.08 1.97 1.68; N -1.48 -2.08 -0.49; Hf 0.85 0.36 2.92; Hf -1.82 2.45 1.03; Hf 2.26 -0.39 -2.28; Hf 2.53 -1.96 0.59; Hf -1.61 1.16 -2.67; Hf -3.10 -0.92 -0.86; Hf 0.00 -3.07 -1.79; Hf -2.45 -0.85 2.45; Hf -0.91 -3.26 1.15"}, "at_the_top": {"neighbours": {"Hf": {"count": 9, "shortest_Å": 3.11, "mean_Å": 3.51}, "N": {"count": 4, "shortest_Å": 2.14, "mean_Å": 2.39}, "Si": {"count": 1, "shortest_Å": 3.13, "mean_Å": 3.13}}, "charge_e": 1.97, "volume_Å³": 14.8, "moment_μB": 0.0, "cell's_moment_μB": 0.4, "atoms_near": "N -1.05 0.74 1.72; N 0.94 -1.34 1.46; N -0.62 -0.25 -2.26; N -0.17 -2.73 -0.93; Hf 1.03 -1.72 -2.38; Si 0.33 3.00 -0.82; Hf 0.59 1.40 -2.76; Hf -0.44 -1.06 2.97; N 3.01 0.90 0.82; N 2.22 0.12 -2.48; Hf -2.98 1.09 1.03; N -3.30 -0.41 -0.47; Hf 1.14 -3.17 0.54; Hf 2.78 -0.56 2.19"}, "moving_most_across_the_top": "the guest", "at_the_end": {"neighbours": {"Hf": {"count": 8, "shortest_Å": 3.06, "mean_Å": 3.45}, "N": {"count": 4, "shortest_Å": 2.15, "mean_Å": 2.31}, "Si": {"count": 1, "shortest_Å": 2.86, "mean_Å": 2.86}}, "charge_e": 1.96, "volume_Å³": 13.9, "moment_μB": 0.0}, "jump_Å": 2.68, "neighbours_left_behind": 9, "other_atoms_that_moved_over_1_Å": [], "band": [[0.0, 0.0], [0.3, 0.26], [0.8, 0.77], [1.3, 1.33], [1.8, 1.66], [2.1, 1.48], [2.5, 1.21], [2.7, 1.11]], "moved_with_spin": false, "rise_in_the_cell's_pressure_from_start_to_top_GPa": 0.01, "estimated_change_at_a_relaxed_volume_eV": {"barrier": 0.0}}}], "run_times": ["r²SCAN relaxations and elastic bands in our DFT code, for a hop into a vacancy, 3 runs (111 atoms): 30 to 61 s each on one H200.", "searches for lower electronic states, and single points in r²SCAN, PBEsol and RPBE, in our DFT code, 4 runs (111 atoms): 88 to 155 s each on one H200.", "a search for paths on the learned potential PET-MAD-S 1.6, 4 runs (111 atoms): 512 to 595 s each on 4 vCPUs (AMD EPYC).", "r²SCAN relaxations and elastic bands in our DFT code, for a hop into a vacancy, 5 runs (111 atoms): 29 to 57 s each on one H100.", "searches for lower electronic states, and single points in r²SCAN, PBEsol and RPBE, in our DFT code, 11 runs (111 to 112 atoms): 37 to 210 s each on one H100.", "r²SCAN relaxations in our DFT code, of a guest on the host's site, 4 runs (112 atoms): 183 to 234 s each on 8 vCPUs (AMD EPYC 9755).", "r²SCAN relaxation of an element's crystal in our DFT code, 2 runs (2 atoms): 15 to 22 s each on 8 vCPUs (AMD EPYC).", "PBEsol relaxation of an element's crystal in our DFT code, 2 runs (2 atoms): 10 to 14 s each on 8 vCPUs (AMD EPYC).", "RPBE relaxation of an element's crystal in our DFT code, 2 runs (2 atoms): 11 to 13 s each on 8 vCPUs (AMD EPYC)."]}